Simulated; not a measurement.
{"formula": "Sc4MgCo3", "space_group": "P4/mmm", "property": "plasma frequency and Fermi velocity", "method": {"name": "r²SCAN", "program": "The DFT code and BoltzTraP2 26.3.1", "known_error": "In our tests on 28 metals, its plasma frequencies missed the measured ones by 13% in the median and were mostly too high, most of all in the magnets Fe and FeSn, at 1.7 and 2.6 times the measured."}, "notes": ["BoltzTraP2 interpolated the bands from 387 irreducible k-points. The sums over the Fermi surface are at 300 K, without spin–orbit coupling. The plasma frequency is Drude's, unscreened. All electrons are taken to have one mean free path λ, which isn't calculated. Correlations that make electrons heavier are left out.", "These are the figures of the magnetic order that is given, and can change much with that order.", "The remaining notes are on the crystal's structure and ground state.", "r²SCAN puts the magnetic metals Cr, Fe and Co too low in energy beside many of their compounds, so one that has been made can seem unstable, most of all where that element is among its competing phases.", "r²SCAN can give a metal moments that are too large, or that the real one lacks, and can choose the wrong order."], "structure": {"cell": {"a": 3.164, "c": 14.119}, "sites": [["Sc", "2g", 0, 0, 0.1702], ["Sc", "2g", 0, 0, 0.3894], ["Mg", "1c", 0.5, 0.5, 0], ["Co", "1d", 0.5, 0.5, 0.5], ["Co", "2h", 0.5, 0.5, 0.2732]], "relaxed_in": "r²SCAN", "starting_structure": "a guess, made by putting other elements into another crystal's structure, and relaxing or resizing it with learned potentials"}, "values": {"plasma_frequency_eV": 3.63, "rms_fermi_velocity_1e5_m_per_s": 5.2, "resistivity_times_mean_free_path_1e-16_ohm_m2": 21.7, "lowest_plasma_frequency_eV": 3.14, "highest_plasma_frequency_eV": 3.85, "resistivity_times_mean_free_path_along_best_axis_1e-16_ohm_m2": 19.0, "resistivity_times_mean_free_path_along_worst_axis_1e-16_ohm_m2": 30.3, "spin_polarisation_of_current_percent": 83}, "ground_state": {"method": "r²SCAN", "program": "dft", "energy_above_hull_meV_per_atom": 1, "magnetic_order": "ferromagnetic"}, "notes_on_the_results": {"notes": ["The plasma frequency is 3.85 eV in the ab plane and 3.14 along c, with a root mean square of 3.63.", "The resistivity times λ is 19.0 × 10⁻¹⁶ Ω m² in the ab plane and 30.3 along c, with a harmonic mean of 21.7.", "The mean plasma frequency is 3.47 eV for the majority spin and 1.06 eV for the minority spin, which add in squares. In these sums the two spins have 0.26 and 0.07 states per eV and atom, with root-mean-square velocities of 5.56 and 3.40 × 10⁵ m/s. With one relaxation time, the current's spin polarisation is 83%, in favour of the majority spin."]}, "run_times": {"this_property": ["r²SCAN single point with band energies, 5 runs (8 atoms, 676 k-points, spin-polarised): from 13 s (bands at 156 k-points) to 25 s (bands at 320 k-points) on 16 vCPUs (AMD EPYC), summing to 97 s.", "BoltzTraP2, band interpolation and Boltzmann transport, 3 runs (8 atoms): from 12 s (10 bands, 70 irreducible k-points) to 15 s (10 bands, 387 irreducible k-points) on 4 vCPUs (AMD EPYC), summing to 40 s.", "Together these used 29 vCPU-minutes."]}}